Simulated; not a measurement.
{"material": "AlN with Sc on 25% of the cation sites, stress-free", "wanted": "its permittivity, stiffness and piezoelectric constants", "series": ["AlN with n Sc on cation sites, in a cell of 48 formula units, stress-free: the number n changes", "AlN with 12 X on cation sites, in a cell of 48 formula units, stress-free: the element X changes", "AlN with 12 Sc on cation sites, in a cell of 48 formula units, stress-free: the dopants' arrangement changes"], "method": "Plane-wave PAW DFT in our DFT code, at 0 K, in a neutral periodic cell of 48 formula units, Al36Sc12N48, with a smooth cutoff centred at 570 eV (510 in HSE06). Structures were searched with the learned potential PET-MAD, and relaxed on the forces of r²SCAN+rVV10. The cations are in one fixed quasi-random arrangement. The cell's a and c are relaxed, and it keeps its hexagonal shape. Values in r²SCAN, PBEsol, LDA and HSE06 are each relaxed again in that functional, on its own lattice. Gaps are between the last filled and the first empty level on four k-points that include Γ, after a search for lower electronic states. Optical permittivities and Born charges are by perturbation theory, on k-points that our DFT code refines. The ions' harmonic response, the stiffness and the Berry phases are by finite differences on the k-point (¼, ¼, ¼), and in HSE06 on those four points.", "definitions": "Permittivities are relative and at fixed strain, stiffnesses are at fixed field, and piezoelectric constants are the proper ones. All are those of one domain, with no part from moving walls, hopping defects or a change of phase. Axis 3 is c, from a cation to the anion that it bonds along c, and the tensors are averaged about it. d33f = e33/C33 and e31f = e31 − e33·C13/C33 are a clamped film's, kt² = e33²/(e33² + ε₀·ε33·C33), and the sound speed is the longitudinal one at open circuit. The effective polar frequency is that at which one vibration with all the Born charges' strength would give the ions' part of the permittivity. The shifts are means along axis 3, for a field or a strain along it, and linearity is tested only there. Coordinations are Hoppe's effective ones.", "known_errors": ["Mean errors of r²SCAN+rVV10 against measurements at room temperature, with marks that were set beforehand: undoped wurtzites' stiffness, 5% on 15 values (mark 10%); undoped wurtzites' piezoelectric constants, 17% on 6 values (mark 20%); undoped wurtzites' static permittivity, 8% on 5 values (mark 15%); AlScN's stiffness, 5% on 14 values (mark 10%) and 8% on 6 changes with doping (mark 50%); AlScN's piezoelectric constants e, 10% on 11 values (mark 20%) and 22% on 2 changes with doping (mark 50%); AlScN's piezoelectric constants d, 13% on 7 values (mark 30%); d33 in wurtzite alloys other than AlScN, 57% on 4 values (mark 30%), which misses; their gain in d33, 37% on 6 changes with doping (mark 50%); AlN alloys' coupling, 36% on 7 values (mark 30%) and 65% on 2 changes with doping (mark 50%), which misses; AlN alloys' sound speed, 6% on 5 values (mark 7%) and 20% on 3 changes with doping (mark 50%); AlN alloys' static permittivity, 19% on 8 values (mark 20%); wurtzites' optical permittivity, 12% on 11 values (mark 10%) and 37% on 5 changes with doping (mark 50%), which misses.", "For AlN and its alloys alone, the sizes were off by these amounts: static permittivity −35 to +15% (9 values); constants e −13 to +24% (14 values); constants d −22 to +28% (9 values); coupling −4 to +94% (7 values); stiffness −16 to +14% (19 values); optical permittivity −6 to −3% (3 values).", "Most alloys' measured values are films' or resonators', and laboratories differ by up to about half, so that error may not all be the method's. Strained films, GaN's piezoelectric constants and hosts other than AlN, GaN and ZnO weren't checked against measurements.", "Against denser k-meshes, in three alloys, the semilocal permittivities, stiffnesses and e33 moved by 0.2% at most, and the shears' e by under 2%.", "In 8 polar cells VASP, along our DFT code's patterns of shifts, differed on average by 12.6% in the ions' part of ε33, 1.2% in e33 and 0.3% in C33.", "In 12 nitride alloys, the standard deviation between two or three quasi-random arrangements was 0 to 8% in e33, 1 to 12% in d33f and 0 to 5% in ε33."], "phases": {"wurtzite": {"static_permittivity_33": {"r²SCAN+rVV10": 11.97, "r²SCAN": 11.98, "PBEsol": 12.8, "LDA": 12.58, "HSE06": 11.86}, "static_permittivity_11": {"r²SCAN+rVV10": 9.03, "r²SCAN": 9.07, "PBEsol": 9.58, "LDA": 9.39, "HSE06": 8.88}, "optical_permittivity_33": {"r²SCAN+rVV10": 5.01, "r²SCAN": 4.99, "PBEsol": 5.48, "LDA": 5.41, "HSE06": 4.8}, "optical_permittivity_11": {"r²SCAN+rVV10": 4.79, "r²SCAN": 4.77, "PBEsol": 5.2, "LDA": 5.14, "HSE06": 4.59}, "e33_C_per_m2": {"r²SCAN+rVV10": 2.25, "r²SCAN": 2.17, "PBEsol": 2.36, "LDA": 2.49, "HSE06": 2.27}, "e31_C_per_m2": {"r²SCAN+rVV10": -0.72, "r²SCAN": -0.69, "PBEsol": -0.75, "LDA": -0.79, "HSE06": -0.71}, "e15_C_per_m2": {"r²SCAN+rVV10": -0.26, "r²SCAN": -0.25, "PBEsol": -0.28, "LDA": -0.29, "HSE06": -0.26}, "d33_pm_per_V": {"r²SCAN+rVV10": 14.8, "r²SCAN": 13.8, "PBEsol": 18.2, "LDA": 19.2, "HSE06": 15.0}, "d31_pm_per_V": {"r²SCAN+rVV10": -5.5, "r²SCAN": -5.1, "PBEsol": -6.7, "LDA": -7.0, "HSE06": -5.5}, "d15_pm_per_V": {"r²SCAN+rVV10": -2.5, "r²SCAN": -2.3, "PBEsol": -2.8, "LDA": -2.8, "HSE06": -2.4}, "d33f_pm_per_V": {"r²SCAN+rVV10": 9.06, "r²SCAN": 8.66, "PBEsol": 10.55, "LDA": 10.84, "HSE06": 9.2}, "e31f_C_per_m2": {"r²SCAN+rVV10": -1.9, "r²SCAN": -1.79, "PBEsol": -2.1, "LDA": -2.26, "HSE06": -1.91}, "thickness_coupling_kt2_percent": {"r²SCAN+rVV10": 16.1, "r²SCAN": 15.0, "PBEsol": 18.0, "LDA": 19.5, "HSE06": 16.6}, "C33_GPa": {"r²SCAN+rVV10": 248, "r²SCAN": 251, "PBEsol": 224, "LDA": 230, "HSE06": 246}, "C11_GPa": {"r²SCAN+rVV10": 333, "r²SCAN": 332, "PBEsol": 313, "LDA": 328, "HSE06": 335}, "C12_GPa": {"r²SCAN+rVV10": 150, "r²SCAN": 146, "PBEsol": 146, "LDA": 156, "HSE06": 149}, "C13_GPa": {"r²SCAN+rVV10": 130, "r²SCAN": 127, "PBEsol": 128, "LDA": 136, "HSE06": 130}, "C44_GPa": {"r²SCAN+rVV10": 107, "r²SCAN": 107, "PBEsol": 99, "LDA": 104, "HSE06": 109}, "sound_speed_along_c_km_per_s": {"r²SCAN+rVV10": 9.38, "r²SCAN": 9.38, "PBEsol": 9.02, "LDA": 9.11, "HSE06": 9.37}, "gap_eV": {"r²SCAN+rVV10": 3.93, "r²SCAN": 3.97, "PBEsol": 3.43, "LDA": 3.4, "HSE06": 4.83}, "lattice_constants_A": {"r²SCAN+rVV10": [3.22, 4.997], "r²SCAN": [3.223, 5.01], "PBEsol": [3.226, 4.99], "LDA": [3.203, 4.941], "HSE06": [3.222, 4.995]}, "what_explains_them_in_r²SCAN+rVV10": {"c_over_a": 1.552, "mean_u": 0.391, "least_and_most_buckling_of_a_column_A": [0.34, 0.62], "volume_per_cation_site_A3": 22.44, "density_g_per_cm3": 3.366, "by_element": {"Al": {"coordination": 4.0, "bond_A": 1.901, "bader_charge_e": 2.5, "born_charge_11_33_e": [2.61, 2.73], "shift_against_N_pm_per_MV_per_cm": 0.25, "shift_against_N_pm_per_percent_of_strain": 0.98}, "Sc": {"coordination": 4.0, "bond_A": 2.072, "bader_charge_e": 1.88, "born_charge_11_33_e": [2.98, 3.24], "shift_against_N_pm_per_MV_per_cm": 0.43, "shift_against_N_pm_per_percent_of_strain": 2.33}, "N": {"coordination": 3.8, "bond_A": 1.93, "bader_charge_e": -2.34, "born_charge_11_33_e": [-2.7, -2.86]}}, "largest_shear_stress_that_the_held_shape_leaves_GPa": 0.8, "effective_polar_frequency_11_33_per_cm": [628, 519], "ions'_part_of_the_permittivity_33": {"linear": 6.96, "between fields of ±1 MV/cm": 6.95}, "with_the_ions_clamped": {"e33_C_per_m2": -0.5, "C33_GPa": 389}, "ions'_part_of_e33_C_per_m2": {"linear": 2.75, "between strains of ±0.5%": 2.75}}}}, "changes": {"from": "AlN, stress-free", "the wurtzite phase's static permittivity along c": {"r²SCAN+rVV10": 2.82, "r²SCAN": 2.81, "PBEsol": 3.01, "LDA": 3.05, "HSE06": 2.71, "methods_agree_on_the_sign": "yes"}, "the wurtzite phase's e33, in C/m²": {"r²SCAN+rVV10": 0.74, "r²SCAN": 0.71, "PBEsol": 0.77, "LDA": 0.85, "HSE06": 0.74, "methods_agree_on_the_sign": "yes"}, "the wurtzite phase's d33 with its plane clamped, in pm/V": {"r²SCAN+rVV10": 5.14, "r²SCAN": 4.85, "PBEsol": 6.07, "LDA": 6.41, "HSE06": 5.18, "methods_agree_on_the_sign": "yes"}, "the wurtzite phase's thickness coupling kt², in %": {"r²SCAN+rVV10": 9.3, "r²SCAN": 8.6, "PBEsol": 10.4, "LDA": 11.6, "HSE06": 9.5, "methods_agree_on_the_sign": "yes"}, "the wurtzite phase's C33, in GPa": {"r²SCAN+rVV10": -136, "r²SCAN": -133, "PBEsol": -130, "LDA": -141, "HSE06": -135, "methods_agree_on_the_sign": "yes"}}, "r²SCAN+rVV10_structure_of_the_wurtzite_phase": {"cell_A": [[9.661, 0.0, 0.0], [0.0, 11.155, 0.0], [0.0, 0.0, 9.995]], "fractional_positions": {"Al": "0.9986 0.0043 0.0007; 0.1606 0.2519 0.0023; 0.9985 0.1634 0.2516; 0.1612 0.4128 0.2486; 0.9933 0.0017 0.5027; 0.1530 0.2537 0.5011; 0.9943 0.1687 0.7521; 0.1571 0.4160 0.7533; 0.9996 0.4995 0.9990; 0.0019 0.6703 0.2542; 0.1563 0.9195 0.2574; 0.9945 0.4988 0.5042; 0.1558 0.7528 0.5058; 0.9906 0.6642 0.7482; 0.1584 0.9197 0.7475; 0.3293 0.1733 0.2619; 0.5040 0.4093 0.2579; 0.5094 0.2481 0.4992; 0.3327 0.4956 0.0072; 0.5028 0.7483 0.9976; 0.5073 0.9210 0.2579; 0.5106 0.7510 0.5056; 0.5049 0.9132 0.7461; 0.8364 0.2483 0.0001; 0.6702 0.1610 0.2578; 0.6748 0.9977 0.5047; 0.8342 0.2497 0.5039; 0.6757 0.1645 0.7471; 0.8376 0.4164 0.7537; 0.6668 0.5018 0.9978; 0.8378 0.7488 0.0000; 0.8380 0.9188 0.2536; 0.6769 0.5019 0.5058; 0.8343 0.7506 0.5026; 0.6771 0.6705 0.7540; 0.8401 0.9150 0.7492", "Sc": "0.1557 0.7509 0.9914; 0.3307 0.0000 0.0056; 0.5032 0.2535 0.0018; 0.3325 0.9952 0.4838; 0.3274 0.1654 0.7355; 0.5049 0.4180 0.7396; 0.3318 0.6720 0.2438; 0.3274 0.4960 0.4857; 0.3326 0.6685 0.7419; 0.6733 0.9954 0.9926; 0.8363 0.4134 0.2435; 0.6693 0.6700 0.2425", "N": "0.9995 0.0028 0.1924; 0.1620 0.2480 0.1947; 0.9956 0.1643 0.4422; 0.1442 0.4111 0.4360; 0.9971 0.0058 0.6921; 0.1457 0.2573 0.6896; 0.9986 0.1686 0.9433; 0.1645 0.4168 0.9462; 0.0131 0.5102 0.1875; 0.1549 0.7609 0.1985; 0.9971 0.6636 0.4461; 0.1452 0.9119 0.4449; 0.9979 0.5006 0.6950; 0.1472 0.7558 0.6987; 0.9835 0.6555 0.9354; 0.1548 0.9270 0.9357; 0.3314 0.0033 0.2261; 0.5019 0.2438 0.2126; 0.3291 0.1843 0.4550; 0.5189 0.4128 0.4508; 0.3326 0.9826 0.6942; 0.5154 0.2402 0.6886; 0.3219 0.1746 0.9443; 0.4998 0.4292 0.9458; 0.3343 0.4834 0.2053; 0.5005 0.7677 0.1853; 0.3327 0.6837 0.4599; 0.5203 0.9106 0.4456; 0.3168 0.4916 0.6901; 0.5188 0.7515 0.6936; 0.3405 0.6592 0.9587; 0.4984 0.9054 0.9337; 0.6703 0.9994 0.2023; 0.8329 0.2349 0.1901; 0.6726 0.1623 0.4481; 0.8337 0.4145 0.4518; 0.6732 0.9981 0.6983; 0.8342 0.2521 0.6941; 0.6797 0.1713 0.9347; 0.8341 0.4146 0.9498; 0.6546 0.4929 0.1863; 0.8484 0.7583 0.1900; 0.6711 0.6648 0.4502; 0.8351 0.9151 0.4451; 0.6856 0.5095 0.6961; 0.8351 0.7531 0.6921; 0.6710 0.6682 0.9494; 0.8508 0.9081 0.9382"}}, "run_times": ["one phase's search with PET-MAD, and its r²SCAN+rVV10 relaxations in our DFT code (96 atoms): 156 s on 4 vCPUs (AMD EPYC).", "one phase's search with PET-MAD, and its r²SCAN+rVV10 relaxations in our DFT code (96 atoms): 131 s on 8 vCPUs (AMD EPYC).", "r²SCAN+rVV10 relaxations and responses to fields and strains, for 1 phase, in our DFT code (96 atoms): 798 s on 8 vCPUs (AMD EPYC).", "the phases relaxed again in r²SCAN, in our DFT code, with steps from PET-MAD (96 atoms): 38 s on 4 vCPUs (AMD EPYC).", "r²SCAN relaxations and responses to fields and strains, for 1 phase, in our DFT code (96 atoms): 550 s on 8 vCPUs (AMD EPYC).", "the phases relaxed again in PBEsol, in our DFT code, with steps from PET-MAD (96 atoms): 30 s on 4 vCPUs (AMD EPYC).", "PBEsol relaxations and responses to fields and strains, for 1 phase, in our DFT code (96 atoms): 383 s on 8 vCPUs (AMD EPYC).", "the phases relaxed again in LDA, in our DFT code, with steps from PET-MAD (96 atoms): 40 s on 4 vCPUs (AMD EPYC).", "LDA relaxations and responses to fields and strains, for 1 phase, in our DFT code (96 atoms): 305 s on 8 vCPUs (AMD EPYC).", "HSE06 relaxations and responses to fields and strains, for 1 phase, in our DFT code (96 atoms): 144 s on one H200."]}